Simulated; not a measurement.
{"formula": "SrGeO3", "space_group": "P-1", "property": "point defect", "of": {"defect": "Al on Ge's site", "site": ["Ge", "2i", 0.2406, 0.2034, 0.861]}, "method": {"name": "r²SCAN supercell at one k-point, searched from several starting structures in PBEsol, relaxed in VASP, given its energies by single points in our DFT code, corrected for its size, and set against HSE06's band edges", "program": "VASP 6.6.1 for the supercells' structures, with our DFT code for their energies, our DFT code for the band edges and the permittivity, and pydefect 0.10.1 for the correction", "known_error": "Twenty-four acceptors' levels were 0.26 eV from measured ones on average, and mostly too deep; formation energies were 0.5 eV off for Schottky and Frenkel pairs, nearly all in halides, and a like calculation of neutral oxygen vacancies was 0.8 eV off. All those tests but the oxygen vacancies' had VASP's energies for the supercells, and not our DFT code's. The cells weren't relaxed again in our DFT code, which would usually change the energies only slightly. A capture's relaxation and emission peak are more sensitive to that."}, "notes": ["The remaining notes are on the crystal's structure and ground state.", "The gap in r²SCAN is typically 20 to 30% too narrow, by our tests."], "caution": "Some of these results are doubtful; see the notes after them.", "values": {"host_band_gap_eV": 5.25, "stable_charges": [1, 0, -1], "transition_levels": [{"charges": "+1/0", "above_valence_band_eV": 0.71, "below_conduction_band_eV": 4.54}, {"charges": "0/-1", "above_valence_band_eV": 1.5, "below_conduction_band_eV": 3.75}], "formation_energy_with_fermi_level_at_valence_band_top_eV": {"+1": null, "0": 2.04, "-1": 3.54}, "formation_energy_with_fermi_level_in_mid_gap_eV": 0.92, "growth_for_these_energies": {"favours_the_defect": "most", "chemical_potentials_from_elements_at_0_K_eV": {"Al": -6.84, "Ge": -3.79}, "in_equilibrium_with": ["O₂ gas at 1000 K and 1 bar", "solid Sr₂GeO₄ from the Materials Project", "solid Sr₂Al₂GeO₇ (structure by analogy)"]}, "unpaired_electrons": {"+1": null, "0": 1, "-1": 0}, "capture_of_a_carrier": {"charge_before": 0, "captures": "electron", "zero_phonon_line_eV": 3.75, "relaxation_energy_eV": 1.37, "mean_phonon_energy_meV": 54, "huang_rhys_factor": 25.2, "classical_barrier_to_nonradiative_capture_eV": 1.04, "emission_peak_if_radiative_eV": 2.38, "emission_width_at_300_K_eV": 0.73}}, "structure": {"cell": {"a": 8.664, "b": 9.956, "c": 11.178, "alpha": 73.93, "beta": 89.95, "gamma": 77.87}, "sites": [["Sr", "2i", 0.0681, 0.1484, 0.1562], ["Sr", "2i", 0.1011, 0.1488, 0.5155], ["Sr", "2i", 0.2483, 0.4979, 0.0105], ["Sr", "2i", 0.2486, 0.5023, 0.5087], ["Sr", "2i", 0.4153, 0.8501, 0.3371], ["Sr", "2i", 0.4237, 0.8425, 0.9858], ["Ge", "2i", 0.0032, 0.4952, 0.7507], ["Ge", "2i", 0.1056, 0.7909, 0.2165], ["Ge", "2i", 0.2406, 0.2034, 0.861], ["Ge", "2i", 0.2546, 0.7949, 0.7108], ["Ge", "2i", 0.4, 0.2037, 0.359], ["Ge", "2i", 0.4972, 0.5068, 0.7487], ["O", "2i", 0.0037, 0.5866, 0.86], ["O", "2i", 0.0426, 0.4141, 0.4035], ["O", "2i", 0.0774, 0.8963, 0.635], ["O", "2i", 0.0903, 0.1094, 0.8434], ["O", "2i", 0.1234, 0.6265, 0.178], ["O", "2i", 0.1308, 0.7631, 0.3757], ["O", "2i", 0.1849, 0.3684, 0.7403], ["O", "2i", 0.2308, 0.8965, 0.1409], ["O", "2i", 0.2436, 0.76, 0.8708], ["O", "2i", 0.2507, 0.2393, 0.0035], ["O", "2i", 0.2732, 0.1024, 0.3294], ["O", "2i", 0.3148, 0.6288, 0.6745], ["O", "2i", 0.3675, 0.2398, 0.5009], ["O", "2i", 0.3836, 0.3672, 0.2382], ["O", "2i", 0.4015, 0.8937, 0.6467], ["O", "2i", 0.42, 0.0971, 0.8444], ["O", "2i", 0.4539, 0.5865, 0.3588], ["O", "2i", 0.4949, 0.4154, 0.903]], "relaxed_in": "r²SCAN", "starting_structure": "a measured one from the Crystallography Open Database"}, "ground_state": {"method": "r²SCAN", "program": "our DFT code", "energy_above_hull_meV_per_atom": 0, "magnetic_order": "none"}, "notes_on_the_results": {"notes": ["Charges from +1 to −1 were calculated, in a supercell of 120 atoms whose images lie 11.7 Å apart. There, at one mean-value k-point, away from Γ, VASP relaxed twelve defect structures with PBEsol, and then, with r²SCAN, the best at each charge that the defect held. A relaxation stops, often at its first step in the second functional, once it is predicted to gain under 4 meV more in the first or 8 meV in the second, and that gain is counted. One that runs out of steps may have up to 50 meV left. The size correction (after Kumagai and Oba) uses a static permittivity of 8.2 to 10.4 by axis. Of three sites it is on the one that is lowest at a charge of −1, by 0.02 and 0.09 eV in PBEsol. Its other charges were started only there, and on another site its levels may differ. Of the six sites that Ge has, only three were calculated.", "Aligned by the mean electrostatic potential, HSE06's valence-band top lies 0.80 eV below r²SCAN's, and its conduction-band bottom 0.31 eV above r²SCAN's, whose gap is 4.14 eV with the supercell's settings. Unless it is said below, a deep level stays put while those edges move, so its depth changes by that edge's shift.", "The formation energies and levels are from single points in our DFT code with r²SCAN, at the same k-point, on the structures that VASP relaxed: the perfect cell's and the defect's at charges of +1, 0 and −1. The elements' energies are our DFT code's too, as the chemical potentials are. The structures, the spins, the orbitals that decide which states count and the relaxation that follows a capture are VASP's. So are r²SCAN's own gap and band edges above, and the energy by which the perfect crystal traps a carrier, which therefore compares only roughly with the energies here.", "At a charge of −1, it has 4 O at 1.73 to 1.79 Å, where Ge had 4 O at 1.73 to 1.80 Å. At a charge of 0, with one unpaired electron and 93% of the atoms' spin on two O, it has 4 O at 1.75 Å, where Ge had 4 O at 1.73 to 1.80 Å. At a charge of +1, it has 4 O at 1.70 to 1.79 Å, where Ge had 4 O at 1.73 to 1.80 Å, and lies 0.4 Å off the site, and 2 O atoms have moved 0.6 to 0.8 Å off their sites, and two O have formed a bond of 1.57 Å.", "At a charge of 0 the defect can capture an electron from the conduction-band bottom, which frees 3.75 eV. The atoms then move, by 3.5 amu^½ Å in mass-weighted distance, and give 1.37 eV to phonons, so the emission peaks at 2.38 eV. Of that relaxation, 0.36 eV is the correction for the cell's size, mostly for the ions' polarisation beyond it. The motion and its forces are only those within the cell. By the forces that set off that motion, the phonons' mean energy is 54 meV, and so the Huang–Rhys factor is 25. That makes the band 0.64 eV wide at half its height in the cold, and 0.73 eV at 300 K. The two states' parabolas cross 1.0 eV up, which is the classical barrier to capture without light. Any error in HSE06's gap passes into these energies. Stiff modes rule the phonons' mean energy, so the Huang–Rhys factor is a lower bound. The electron is taken from its band's edge, though by this method it first traps itself in this crystal, by 0.40 eV, which would lower the zero-phonon line by as much. In our tests in GaN, this method's emission peaks were 0.15 to 0.9 eV too low.", "O₂ is taken as no richer than at 1000 K and 1 bar, and all else is at 0 K. With the Fermi level less than 1.71 eV below the conduction-band bottom its energy is below zero, so it would form until it had pushed the Fermi level back.", "The level (+1/0) lies inside r²SCAN's own valence band, and would leave the gap if it moved with that edge to HSE06's. By this method, the last hole at a charge of +1 is bound hardly more deeply, if at all, than one that traps itself in the perfect crystal, which gains 0.95 eV with its self-interaction avoided. So it may belong or pass to the host, and that charge may not be stable. This Al has no valence electron left to give once the defect's charge is −1, so at +1 the further holes are on the host's atoms. Only the nearest neighbours are listed, so longer bonds may be left out. HSE06 often makes so wide a gap too narrow, by a few tenths of an eV or, in the widest, by over 2 eV, so levels may lie further from one edge or both than is given, and one just inside the true gap may be missed. The edges' error also passes into the formation energies of charged states, and of those with a shallow or localised carrier.", "With two or more holes, this defect may have a lower structure than the search found, since two O atoms can then bond, and not every pair was tried. So the values that this is likeliest to change aren't given, and the others are for the structures that were found."]}, "run_times": {"this_property": ["Our DFT code, r²SCAN single point (60 atoms, 12 k-points): 23 s on 4 vCPUs (Intel Xeon 6975P-C).", "Our DFT code, HSE06 single point with band energies (60 atoms, 8 k-points, bands at 1 k-point): 7.6 min on 32 vCPUs (Intel Xeon).", "Our DFT code, r²SCAN single point with band energies (60 atoms, 24 k-points, bands at 4 k-points): 90 s on 4 vCPUs (Intel Xeon 6975P-C).", "Our DFT code, r²SCAN DFPT Γ-point phonons, permittivity and Born charges with their ground state (60 atoms, 12 k-points, further k-points of its own for the field's response): 6.8 min on 16 vCPUs (AMD EPYC).", "pydefect, finite-size charge corrections, 13 runs: 2 to 5 s each on 4 vCPUs, summing to 31 s.", "Our DFT code, r²SCAN single point, 4 runs (120 atoms, 1 k-point): from 34 s to 2.8 min (spin-polarised) on 4 vCPUs (Intel Xeon), summing to 6.2 min.", "Its runs, timed or not, include those on the perfect crystal, and any on an element, but not those behind its hull of competing phases."]}}